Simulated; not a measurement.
{"formula": "K4PaNp3O12", "space_group": "R-3", "property": "magnetic ordering temperature, exchange couplings and magnons", "method": {"name": "r²SCAN+U (U = 1 eV on Np) fit to collinear orders' energies, with a classical Monte Carlo", "program": "The DFT code and UppASD 6.0.2", "known_error": "Our tests had too few crystals with such spins to give its error."}, "notes": ["The couplings are from the energies of collinear orders, with the relaxed crystal held. 19 runs were made, in cells of up to 40 atoms. The k-meshes have 18 to 27 points.", "The Curie–Weiss temperature is much rougher than an ordering temperature, and can have the wrong sign where couplings compete.", "With the same couplings, quantum spins S would have mean-field and Curie–Weiss temperatures (S + 1)/S times as large as these classical ones.", "With a U the couplings and magnons may still be too strong. Classical spins order too low, which can hide that in the temperature.", "The remaining notes are on the crystal's structure and ground state.", "Few compounds of Pa have been made, so a missing competing phase is likelier than usual.", "The ground state's moments on neptunium are the spins alone, without the orbital moments that spin–orbit coupling brings. The real moments on neptunium, and their order, may be quite different, or they may vanish.", "An order of f orbitals can distort a crystal far more here than it really does.", "With spin–orbit coupling a gap in r²SCAN+U is usually too narrow, so it needn't be nearer the real one than the gap without.", "r²SCAN+U can choose the wrong magnetic order, or give one to a crystal that really has none."], "structure": {"cell": {"a": 12.192, "c": 7.505}, "sites": [["K", "3a", 0, 0, 0], ["K", "9e", 0.5, 0, 0], ["Pa", "3b", 0, 0, 0.5], ["Np", "9d", 0.5, 0, 0.5], ["O", "18f", 0.0074, 0.2537, 0.9811], ["O", "18f", 0.0754, 0.9075, 0.6665]], "relaxed_in": "r²SCAN+U (U = 1 eV on Np)", "starting_structure": "a calculated one from the Alexandria database"}, "values": {"curie_temperature_K": null}, "ground_state": {"method": "r²SCAN+U", "program": "dft", "energy_above_hull_meV_per_atom": 19, "magnetic_order": "ferromagnetic"}, "notes_on_the_results": {"notes": ["Because of the f moments of Np, none of the figures below is given as a value.", "They are fitted to E = −Σ J e·e over pairs of unit vectors, so a positive J favours parallel spins. There are 10 couplings, out to 8.6 Å, which take in those of longer bonds. Of the couplings, 4 are too small to tell from none, and taken as none. The fit misses the energies by 0.01 meV per spin, where those energies span 8.4 meV per spin. The spins are Np 2.0 μB, by the orders' net moments. Spin–orbit coupling is left out, and the functional describes the f moments of Np badly, so what follows may be far from the truth.", "The chief couplings in meV, each with the first atom's number of such neighbours: Np–Np +2.09 (4 at 4.32 Å), +0.10 (4 at 6.10 Å), +0.07 (4 at 6.12 Å), −0.36 (2 at 8.64 Å), −0.12 (2 at 8.64 Å), +0.03 (2 at 8.64 Å).", "All of one atom's couplings add up to: Np +8.16 meV.", "In the model this order is stable against every small turn, so no spiral, canting or other order lies lower.", "In a classical Monte Carlo (UppASD) it orders at 19 K, against 32 K in mean field. The Curie–Weiss temperature is +32 K for these classical spins.", "Magnons, by UppASD's linear spin-wave theory without anisotropy: their band is 17 meV wide, and the stiffness D of ħω = Dq² is 19 meV Å². That is an exchange stiffness A of 0.14 pJ/m.", "The remaining notes are on the crystal's structure and ground state.", "The crystal's relaxation began in space group Im-3m with 20 atoms in the primitive cell, and didn't keep that symmetry."]}, "run_times": {"this_property": ["r²SCAN+U single point, 18 runs (spin-polarised): from 20 s (40 atoms, 3×3×3 k-mesh) to 3.4 min (40 atoms, 18 k-points) on 16 vCPUs, summing to 26 min.", "r²SCAN+U single point (20 atoms, 3×3×3 k-mesh, spin-polarised): 30 s on 4 vCPUs (Intel Xeon).", "UppASD, classical Heisenberg Monte Carlo temperature scan with the model's ground state and spin waves (3 spins and 27 couplings per cell, supercells of some thousands of spins): 15 s on 16 vCPUs (Intel Xeon).", "Together these used 7.1 vCPU-hours."]}}